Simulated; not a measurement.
{"step": "CH3CHC* → CH3CC* + H*", "face": "CoAl(110)", "about": "Part of a network of reactions for the thermal atomic layer deposition of CoAl on itself. The slab was cut from the crystal at rev-vdW-DF2's lattice (a = 2.839 Å), and is 6.2 Å thick, with its lowest 50% of atoms held and Al and Co outermost. It's the face that NiAl and RhAl have lowest in rev-vdW-DF2, and its surface energy is 5% above that of CoAl's own lowest, (210), at the middle of the film's range of chemical potentials. In rev-vdW-DF2's tests of this slab with Cl, CO and an adatom, a finer k-mesh than the energies' moved an energy of adsorption by up to 0.02 eV (0.8%), a wider cell (where the site was the same) by 0.006 eV (0.3%), and more held layers by 0.04 eV (1.9%), where the percentages are of those energies' mean size. The clean slab has no moment in rev-vdW-DF2, but r²SCAN+rVV10 has a magnetic state that is 41 meV an atom lower, which isn't used.", "method": "Plane-wave PAW DFT in our DFT code. rev-vdW-DF2 made the structures and vibrations, from starts that learned potentials proposed, and r²SCAN+rVV10, optB88-vdW and RPBE are single points on those structures. optB88-vdW is close kin to rev-vdW-DF2, so their agreement shows little, and RPBE has no dispersion, so it binds large fragments too weakly. A star marks what is adsorbed. Each fragment is alone in its cell on a clean face, where a film that grows is crowded and rough. Energies are electronic, with no zero-point energy unless they say so. The slab is Al32Co32, with its lowest 32 atoms held, in a cell of 0.91 nm² by 22.5 Å, with a dipole correction. Its k-mesh is 2×2 shifted for structures and 3×3 shifted for energies, which are extrapolated from a Gaussian smearing of 0.2 eV. Each energy had a search for lower electronic states. rev-vdW-DF2's also tested for a magnet, and the other methods have spin only where it found one. Wavenumbers are with the slab held still, so by the reduced mass the stretch of a bond to one of its atoms is too low, by up to about half where that atom is much the lighter. Reactants and products are each at their lowest found, and apart, from runs that aren't among those timed here. Atoms count as bonded within 1.22 times the sum of their covalent radii plus 0.1 Å, and hollows of different stacking aren't told apart.", "search": "The learned potential PET-MAD began 18 scans and 40 guesses with the bonds half made, and refined the lowest, which it also tried at 24 other places. Another learned potential climbed from 32 copies of the lowest tops. DFT tried 2 of the lowest paths, and a lower one may exist. Moves between sites and conformers are taken to be faster than the step. One calculator jumped between all these structures, which is the likely cause of any warning on its trajectory's energy.", "known_errors": ["Against 15 barriers of small molecules on Ru, Rh, Ir and NiAl, derived from measurements (three are those of functionals that match molecular beams, one of them RPBE), the mean absolute error was 0.41 eV (46% of the mean size) in rev-vdW-DF2, 0.50 (55%) in r²SCAN+rVV10, 0.35 (39%) in optB88-vdW and 0.16 (18%) in RPBE. On average rev-vdW-DF2 put the 7 from the gas 0.56 eV (77%) too low, the 5 splittings on the surface 0.29 eV (31%) too low and the 3 recombinations 0.28 eV (22%) too high. In rev-vdW-DF2, 29 differences between them of over 0.2 eV (0.87 on average) were 58% off, and 86% had the right sign. So rev-vdW-DF2 missed our pass mark (0.2 eV and 25%, with differences under 50% off and 85% right in sign). RPBE met it. Trends between faces are barely tested. No measured case had a halogen, a precursor or a large ligand, or was on Mo or a silicide.", "A random 162 steps were searched again on PET-MAD alone, about three times as hard and from another seed. In rev-vdW-DF2 its top was over 0.1 eV lower (about 14% of a typical barrier) in 24, and that much higher in 11. Only 10 of the lower ones were converged saddles that lead to the products, and those were at most 0.5 eV lower.", "As a test of the program alone, VASP made r²SCAN+rVV10 single points on the same structures for 1099 steps of smaller fragments without spin. Its barriers differed from our DFT code's by a mean 0.004 eV (0.6% of their mean size), and by at most 0.03."], "outcome": "The top is a saddle that was converged on DFT's forces, with a negative curvature along its mode. DFT relaxations from its two sides gave the structures before and after it. Those could stop at 0.05 eV/Å, so either may be a shelf and no true minimum.", "top_above_the_reactants_eV": {"rev-vdW-DF2": 0.75, "r²SCAN+rVV10": 0.76, "optB88-vdW": 0.8, "RPBE": 0.79, "range": "0.05 eV, 6% of their mean size (0.05 eV without RPBE)"}, "reaction_energy_eV": {"rev-vdW-DF2": -0.17, "r²SCAN+rVV10": -0.23, "optB88-vdW": -0.13, "RPBE": -0.1, "range": "0.13 eV, 83% of their mean size (0.10 eV without RPBE)", "signs": "agree"}, "rates": {"about": "By transition-state theory, at kT/h over the highest in free energy of the top and the two sides, with no tunnelling, diffusion or count of equivalent paths. Where two fragments meet, a constant is per site, and is to be multiplied by both coverages. The adsorbate's atoms vibrate harmonically on a rigid slab, with imaginary modes and those under 50 cm⁻¹ raised to that, which understates the entropy of what is loosely bound.", "°C": [200, 300, 400], "forward": {"rev-vdW-DF2_zero_point_change_to_the_top_eV": -0.16, "rev-vdW-DF2_prefactor_over_the_top_at_300_°C_per_s": "2.1e+13", "log10_rate_constant_per_s": {"rev-vdW-DF2": [6.9, 8.1, 9.0], "r²SCAN+rVV10": [6.8, 8.0, 8.9], "optB88-vdW": [6.4, 7.7, 8.6], "RPBE": [6.5, 7.8, 8.7], "range": [0.5, 0.4, 0.4], "range_without_RPBE": [0.5, 0.4, 0.4]}}, "backward": {"rev-vdW-DF2_zero_point_change_to_the_top_eV": -0.01, "rev-vdW-DF2_prefactor_over_the_top_at_300_°C_per_s": "7.0e+12", "log10_rate_constant_per_s": {"rev-vdW-DF2": [3.1, 4.8, 6.0], "r²SCAN+rVV10": [2.3, 4.2, 5.5], "optB88-vdW": [3.0, 4.7, 6.0], "RPBE": [3.4, 5.1, 6.3], "range": [1.1, 0.9, 0.8], "range_without_RPBE": [0.8, 0.6, 0.5]}}}, "in_rev-vdW-DF2": {"apart": {"CH3CHC*": "C to 2 Al and 2 Co; C to 1 Co", "CH3CC*": "C to 1 Al and 2 Co; C to 1 Al and 1 Co", "H*": "H to 2 Co"}, "along_the_path": {"before": {"eV_against_the_top_on_the_structures_mesh": -0.73, "parting_C2–H3_Å": 1.1, "bonded": "C to 2 Al and 2 Co; C to 1 Co"}, "top": {"eV_against_the_top_on_the_structures_mesh": 0.0, "parting_C2–H3_Å": 1.44, "bonded": "C to 1 Al and 2 Co; C to 1 Co; H to 1 Co"}, "after": {"eV_against_the_top_on_the_structures_mesh": -0.7, "parting_C2–H3_Å": 2.52, "bonded": "C to 1 Al and 2 Co; C to 1 Al and 1 Co; H to 1 Al and 2 Co"}}, "at_the_top": {"bonds_to_the_slab_Å": {"C1–Co(s)": [1.8, 2.11], "C1–Al(s)": [2.23], "C2–Co(s)": [2.06], "H3–Co(s)": [1.54]}, "own_bonds_Å": {"C1–C2": 1.32, "C2–C4": 1.49, "C4–H5": 1.1, "C4–H6": 1.1, "C4–H7": 1.1}, "bader_charge_e": -0.9, "bader_charges_e": {"C1": -0.74, "C2": -0.27, "H3": -0.05, "C4": 0.06, "H5": 0.04, "H6": 0.03, "H7": 0.03}, "work_function_eV": {"clean": 5.0, "with_it": 4.32}, "d_band_centre_of_the_bonded_atoms_when_clean_eV": -0.72, "largest_move_of_a_slab_atom_Å": 0.21, "wavenumbers_cm-1": "601i 57 135 151 229 256 319 356 458 538 952 1002 1026 1354 1415 1422 1630 1885 2923 2971 3026", "structure_Å": "C1 0.00 0.00 1.22; C2 -0.81 -0.78 1.90; H3 -1.06 -2.11 1.38; C4 -1.47 -0.87 3.23; H5 -1.25 0.03 3.82; H6 -2.56 -0.97 3.12; H7 -1.12 -1.75 3.79; Al(s) -1.62 0.92 0.00; Co(s) -0.75 -1.54 -0.01; Co(s) 0.88 0.80 -0.13"}}, "run_times": ["a search for a fragment's poses with the learned potential PET-MAD (71 atoms): 499 s on 16 vCPUs (AMD EPYC).", "a search for a step's saddles with the learned potential PET-MAD (71 atoms): 810 s on 16 vCPUs (Intel Xeon).", "rev-vdW-DF2 search for a saddle and its ends in our DFT code, with the learned potential PET-MAD choosing the steps (71 atoms): 476 s on 16 vCPUs (AMD EPYC).", "rev-vdW-DF2 relaxation of a slab in our DFT code (64 atoms): 17 s on 16 vCPUs (AMD EPYC).", "rev-vdW-DF2 single point on a slab in our DFT code, with a search for lower electronic states, 3 runs (64 to 71 atoms): 11 to 332 s each on 16 vCPUs (AMD EPYC).", "r²SCAN+rVV10 single point on a slab in our DFT code, with a search for lower electronic states, 2 runs (64 to 71 atoms): 62 to 70 s each on 16 vCPUs (AMD EPYC).", "optB88-vdW single point on a slab in our DFT code, with a search for lower electronic states, 2 runs (64 to 71 atoms): 23 to 36 s each on 16 vCPUs (AMD EPYC).", "RPBE single point on a slab in our DFT code, with a search for lower electronic states, 2 runs (64 to 71 atoms): 15 to 30 s each on 16 vCPUs (AMD EPYC, Intel Xeon).", "searches for saddles and their ends with a learned potential, and not DFT (71 atoms): 43 s on one shared H100.", "rev-vdW-DF2 force constants of an adsorbate by finite differences in our DFT code, 2 runs (71 atoms): 161 to 196 s each on 16 vCPUs (AMD EPYC)."]}